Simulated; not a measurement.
{"formula": "BaTm2S4", "space_group": "Pnma", "property": "lattice thermal conductivity", "of": {"temperature_K": 600}, "method": {"name": "the phonons' Boltzmann equation with three-phonon, four-phonon and isotope scattering, and wave-like tunnelling between branches, on forces from r²SCAN+rVV10", "program": "Our DFT code, phono3py 4.13 and FourPhonon 1.3, with our own scripts for the force constants", "known_error": "In our test of r²SCAN near 300 K on 44 crystals that are bonded in three dimensions, it lay typically 13% above single crystals' measured values and 50% above polycrystals', and one in ten was off by a factor of 2."}, "notes": ["The crystal is taken as perfectly ordered, and any mixing of its elements on one kind of site, as in a solid solution, would usually lower the conductivity, and greatly if their masses differ widely.", "The conductivity is a mean over directions, for the perfect lattice as it is at 0 K, whether or not that survives to this temperature.", "The force constants were fitted to the forces in 50 randomly displaced supercells, with Born charges found by perturbation theory in our DFT code with r²SCAN.", "The strongest bonds set the cubic forces' share, which says little of a loosely held atom.", "The carriers' medians are weighted by the heat that each mode carries, and that of the free path needn't be the product of the other two. These medians follow whichever modes still carry the heat, so more scattering can raise them.", "Branches are counted from the lowest at each wavevector.", "The phonons' mesh has 195 wavevectors, and a listed mode's share of the heat is that of all its equivalent wavevectors together. The modes nearest Γ also stand for the longer waves that the mesh misses, so their shares, and those of the lowest frequencies, depend on the mesh.", "Tunnelling between branches is in the conductivity, and is left out of the shares of the heat and of the medians.", "The 4f levels of Tm, which scatter phonons and hold heat in a real crystal, are left out.", "An element's sites are numbered in the order in which the structure lists them.", "Wavevectors q are in the reciprocal axes of the conventional cell.", "Our tests of these vibrations against measurement had no crystal with a partly filled 4f shell in the core.", "The remaining notes are on the crystal's structure and ground state.", "Tm is calculated as trivalent, with its 4f electrons held in the core, so their moment and levels are left out. Its PAW file is pslibrary's, regenerated with an added f projector that was set by agreement with VASP.", "Tm's empty 4f level may really lie below the conduction band, and narrow the gap.", "The gap in r²SCAN+rVV10 is usually too narrow, unless a real 4f level lies inside it."], "structure": {"cell": {"a": 12.129, "b": 3.967, "c": 14.312}, "sites": [["Ba", "4c", 0.2415, 0.25, 0.1628], ["Tm", "4c", 0.0655, 0.25, 0.3916], ["Tm", "4c", 0.079, 0.25, 0.899], ["S", "4c", 0.0819, 0.25, 0.5764], ["S", "4c", 0.2933, 0.25, 0.8405], ["S", "4c", 0.3771, 0.25, 0.5232], ["S", "4c", 0.4768, 0.25, 0.283]], "relaxed_in": "r²SCAN+rVV10", "starting_structure": "a calculated one from the Materials Project"}, "values": {"conductivity_W_per_m_K": 2.0, "conductivity_by_axis_W_per_m_K": {"a": 1.6, "b": 2.9, "c": 1.6}, "isotopically_pure_conductivity_W_per_m_K": 2.0, "conductivity_in_100_nm_grains_W_per_m_K": 1.5, "conductivity_by_axis_within_one_100_nm_grain_W_per_m_K": {"a": 1.1, "b": 2.2, "c": 1.2}, "frequency_below_which_heat_is_carried_in_100_nm_grains_cm-1": {"50%": 53, "90%": 111}, "percent_of_heat_by_the_lowest_three_branches_in_100_nm_grains": 42, "lattice_thermal_diffusivity_mm2_per_s": 1.2, "isochoric_heat_capacity_MJ_per_m3_K": 1.65, "heat_carriers": {"median_free_path_nm": 22, "median_speed_km_per_s": 2.2, "median_lifetime_ps": 9.7, "percent_of_heat_capacity_that_carries_half_the_heat": 0.78}, "frequency_below_which_heat_is_carried_cm-1": {"50%": 43, "90%": 105}, "percent_of_heat_by_frequency_cm-1": {"0 to 40": 46, "40 to 60": 21, "60 to 80": 13, "80 to 100": 8, "100 to 120": 7, "120 to 140": 3, "over 140": 3}, "percent_of_heat_by_branch": {"1": 19, "2": 19, "3": 15, "4": 4, "5": 8, "6": 3, "7 to 84": 32}, "modes_that_carry_the_most_heat": [{"branch": 3, "at": "q = (0, 1/13, 0)", "equivalent_wavevectors": 2, "frequency_cm-1": 30, "speed_km_per_s": 4.6, "lifetime_ps": 43, "percent_of_heat": 5.6}, {"branch": 3, "at": "q = (1/5, 1/13, 0)", "equivalent_wavevectors": 4, "frequency_cm-1": 38, "speed_km_per_s": 4.3, "lifetime_ps": 16, "percent_of_heat": 3.2}, {"branch": 3, "at": "q = (1/5, 0, 0)", "equivalent_wavevectors": 2, "frequency_cm-1": 24, "speed_km_per_s": 4.3, "lifetime_ps": 32, "percent_of_heat": 2.8}, {"branch": 2, "at": "q = (0, 1/13, 1/3)", "equivalent_wavevectors": 4, "frequency_cm-1": 25, "speed_km_per_s": 2.3, "lifetime_ps": 39, "percent_of_heat": 2.5}, {"branch": 5, "at": "q = (0, 1/13, 1/3)", "equivalent_wavevectors": 4, "frequency_cm-1": 48, "speed_km_per_s": 4.4, "lifetime_ps": 11, "percent_of_heat": 2.5}, {"branch": 5, "at": "q = (1/5, 0, 1/3)", "equivalent_wavevectors": 4, "frequency_cm-1": 42, "speed_km_per_s": 3.7, "lifetime_ps": 14, "percent_of_heat": 2.4}, {"branch": 2, "at": "q = (1/5, 1/13, 0)", "equivalent_wavevectors": 4, "frequency_cm-1": 22, "speed_km_per_s": 2.5, "lifetime_ps": 36, "percent_of_heat": 2.3}, {"branch": 2, "at": "q = (1/5, 1/13, 1/3)", "equivalent_wavevectors": 8, "frequency_cm-1": 29, "speed_km_per_s": 2.4, "lifetime_ps": 19, "percent_of_heat": 2.2}], "heat_capacity_weighted_anharmonic_linewidth_percent_of_frequency": 3.4, "cubic_forces_at_classical_thermal_displacements_percent_of_harmonic": 25, "four_phonon_percent_of_heat_carrying_phonons_scattering": 8, "tunnelling_percent_of_conductivity": 11}, "ground_state": {"method": "r²SCAN+rVV10", "program": "our DFT code", "energy_above_hull_meV_per_atom": 0, "magnetic_order_without_4f_moments": "none"}, "notes_on_the_results": {"notes": ["The conductivity would be 8% higher without four-phonon scattering, and 1% lower in the relaxation-time approximation.", "Our own correction for the longest sound waves, which phono3py's mesh samples poorly, gives 13% of the conductivity.", "The grains' walls are taken to scatter every phonon. The conductivity in grains includes 0.23 W/(m K) of tunnelling, which was calculated again with the walls' scattering added to the modes' widths. The values by axis within one grain include tunnelling.", "Tunnelling isn't calculated again for the mean values without four-phonon scattering and with one isotope of each element, but is held at 0.23 W/(m K).", "By the fitted force constants, the lowest optical mode at Γ is 46 cm⁻¹, moving the atoms mostly along a, with 63% of its kinetic energy on Tm (40% on Tm1 and 23% on Tm2), 21% on Ba and 16% on S; and the lowest mode of the waves that double the cell, at q = (0, 0, 1/2), is 27 cm⁻¹, moving the atoms mostly along a, with 57% of its kinetic energy on Tm (31% on Tm1 and 27% on Tm2), 23% on Ba and 20% on S. Under 40 cm⁻¹ the fit can be off by tens of cm⁻¹, and can hide a weak instability. A mode can be low because its atoms are heavy, so these shares needn't show which atom is held most loosely.", "A separate calculation of its harmonic spectrum, by frozen waves, found no imaginary mode at its own wavevectors."]}, "run_times": {"this_property": ["Drawing of randomly displaced supercells: 2 s on 4 vCPUs (AMD EPYC).", "Our DFT code, r²SCAN+rVV10 single point, 54 runs: from 19 s (140 atoms, 2 k-points) to 99 s (140 atoms, 2×2×2 k-mesh) on 16 vCPUs (AMD EPYC), summing to 33 min.", "Our DFT code, r²SCAN DFPT permittivity and Born charges with their ground state (28 atoms, 24 k-points, 160-point k-mesh for the field's response in a reduced basis): 10 min on 16 vCPUs (AMD EPYC).", "phono3py and FourPhonon, phonon Boltzmann transport with three-phonon scattering and randomly sampled four-phonon processes, after a fit of force constants to given forces (28 atoms, 195 three-phonon q-points): 6.7 min on 16 vCPUs (AMD EPYC).", "Together these used 13 vCPU-hours."]}}